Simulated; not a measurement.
{"property": "adsorption energy", "adsorbate": "HCl", "adsorbate_name": "hydrogen chloride", "adsorbate_formula": "HCl", "surface": "Mo(110), with half a layer of O in threefold hollows (2×1)", "series": ["Adsorption of the hydrides of Si, P, S and Cl on Mo(110), with half a layer of O in threefold hollows (2×1), changing the element", "Adsorption of the hydrogen halides on Mo(110), with half a layer of O in threefold hollows (2×1), changing the halogen", "Adsorption of chlorinating gases on Mo(110), with half a layer of O in threefold hollows (2×1), changing the gas", "Adsorption of HCl on metals with adsorbed O, changing the metal, with its usual cover of O", "Adsorption of HCl on the metals, nitrides and oxides that meet in selective deposition, changing the surface"], "definition": "The energy of the slab with one adsorbate, less those of the relaxed clean slab and the free adsorbate, so that a negative one means binding. It has no zero-point, thermal or spin–orbit term.", "method": "Plane-wave PAW DFT, with a dipole correction and Gaussian smearing of 0.2 eV, extrapolated to none. r²SCAN+rVV10 relaxed the slabs at a cutoff of 570 eV with a Γ-centred 3×3 mesh. rev-vdW-DF2 and vdW-DF2 each relaxed the lowest structure and its references again, with no search of its own (so a looser form may be lower in it) and with the slab scaled to its own lattice, at 510 eV (570 for vdW-DF2). The free adsorbate is in a box, at Γ with 0.01 eV of smearing. The DFT code's cutoffs are the middle of a smooth edge, and its single points have its search for lower electronic states. The slab's runs have no spin.", "slab": "The slab was cut from the bulk crystal, with 4 atomic layers. The lowest 2 are held at the bulk's places. Its cell has 64 Mo and 8 O, and one adsorbate on one side, which is 0.89 per nm².", "search": "The learned potential PET-MAD with D3 and another learned potential proposed poses from 208 starts and 24 further moves. DFT took a few steps in 16 trials, and went on to relax 11. The search was for the whole molecule, and didn't look for its reactions, whose products may lie much lower. Starts were put in contact, so a barrier may lie between the gas and a structure here.", "known_errors": "This sort of face wasn't checked against measurements. On others r²SCAN+rVV10 mostly bound small adsorbates too strongly, with mean errors of 23% for atoms, radicals and CO on bare metals, 31% for other molecules there and 41% on bare conducting compounds. Against the RPA on its own structures, on Cu, Ru, Mo and TiN, r²SCAN+rVV10 bound molecules more strongly by 0.42 eV on average (44%, in 38 cases), and atoms and radicals by 0.45 eV (12%, in 17). rev-vdW-DF2 did so by 21% and 13%. In 70 random cases, two searches that were at least as thorough as this one differed by over 0.05 eV in five (by up to 1.2 eV, or about 50%), and in a sixth only one of them found a minimum with the molecule whole. So a lower structure is missed in a few per cent or more. In 25 cases, 1.3 to 2 times the area moved the energy by 0.02 eV on average (1%), and 0.19 at most. On ten metallic faces two more held layers moved CO's and O's energies by 0.06 eV on average (2%), and by 0.13 at most.", "notes": ["The pattern of O is borrowed from W(110)."], "adsorption_energy_eV": {"r²SCAN+rVV10": -0.42, "rev-vdW-DF2": -0.35, "vdW-DF2": -0.28}, "agreement": "The 3 functionals agree on the sign. They span 0.14 eV, or 33% of r²SCAN+rVV10's value.", "lower_product_from_another_start": {"about": "So in r²SCAN+rVV10 the whole adsorbate is at best metastable. The barrier to this wasn't calculated and may be high, and other products may lie lower.", "binding": "It is split into Cl (bonded to the surface's Mo) and H (bonded to the surface's Mo). Within the adsorbate 1 Cl–H bond opened.", "energy_from_the_same_zero_eV": {"r²SCAN+rVV10": -2.14, "rev-vdW-DF2": -1.91, "vdW-DF2": -1.41}}, "in_r²SCAN+rVV10": {"geometry": {"about": "A bond here is a distance within 0.4 Å of the sum of two covalent radii, or 0.3 Å with H, and a partial one within about 0.7 Å.", "binding": "Its Cl is near enough to the surface's Mo for a long or partial bond. It donates 1 hydrogen bond.", "bonds_to_the_surface": {"adsorbate Cl to surface Mo (which had 1 O among its neighbours)": {"ang": [2.98], "bond_index_ICOBI": [0.12]}}, "hydrogen_bonds_ang": [{"adsorbate Cl–H···O": 1.95}], "height_of_its_lowest_Cl_over_the_outermost_O_ang": 1.7, "its_most_changed_bonds_free_and_adsorbed_ang": {"Cl–H": [[1.278, 1.307]]}, "largest_move_in_the_slab_but_for_H_ang": {"Mo": 0.07}, "shortest_distance_to_its_periodic_images_ang": 9.85}, "parts_of_the_energy_eV": {"straining_the_slab": 0.06, "straining_the_adsorbate": 0.01, "joining_the_two_in_those_shapes": -0.49}, "rVV10's_term_within_the_whole_eV": -0.19, "bader_charges_e": {"net_on_the_adsorbate's_atoms": 0.03, "at_its_closest_bonds_before_and_after": {"adsorbate Cl": [-0.29, -0.34], "surface Mo (which had 1 O among its neighbours)": [0.37, 0.44]}}, "dipole_of_the_free_adsorbate_debye": 1.12, "work_function_clean_and_covered_eV": [5.17, 4.95], "d_band_centre_of_the_clean_site_from_the_fermi_level_eV": {"Mo": -0.37}, "vibrations": {"about": "Harmonic and unscaled. The slab is fixed. Modes against the surface are rough, and those under 100 cm⁻¹ aren't listed.", "free_per_cm": [2974], "adsorbed_per_cm": [2592, 542, 435], "change_of_zero_point_energy_on_adsorption_eV": 0.05}, "structure": {"about": "In Å, from the slab's nearest atom, with z along the outward normal.", "cell_ang": [[10.891, 0.0, 0.0], [-3.63, 10.268, 0.0], [0.0, 0.0, 25.0]], "adsorbate": ["Cl 2.18 1.44 1.68", "H 1.10 0.74 1.43"], "nearest_atoms_of_the_slab": ["O 0.00 0.00 0.00", "Mo 0.48 1.63 -1.18", "Mo 3.08 1.71 -1.15", "O -0.93 2.57 -0.03", "Mo 1.40 -0.95 -1.16", "O 4.55 2.59 -0.02", "O 0.88 -2.57 -0.03", "O 5.41 0.00 -0.03", "Mo -1.45 -0.83 -1.20", "Mo 2.19 4.31 -1.23"]}}, "as_the_other_functionals_relaxed_it": {"rev-vdW-DF2": {"lattice_longer_by_percent": 0.1, "distance_from_its_Cl_to_Mo_ang": 3.0}, "vdW-DF2": {"lattice_longer_by_percent": 2.7, "binding": "No atom of it is within bonding distance of the surface. It donates 1 hydrogen bond.", "distance_from_its_Cl_to_Mo_ang": 3.71}}, "orbital_levels_from_the_vacuum_eV": {"about": "An empty level within 1.2 eV of the vacuum is left out.", "r²SCAN+rVV10": {"free_adsorbate": {"highest_filled": -8.34}}}, "runs_below": "They are those on the slab with its adsorbate, and any that ran out of memory. The references' had like inputs, and are left out with their warnings. The first steps were stopped after six on purpose, which the DFT code can call a failure.", "run_times": ["relaxations with a learned potential, and not DFT (74 atoms): 8 s on one shared H100.", "search for poses with the learned potential PET-MAD-S 1.6.0 and D3 (74 atoms): 540 s on 16 vCPUs (AMD EPYC).", "r²SCAN+rVV10 first steps from several poses in the DFT code, 5 runs (74 atoms): 654 to 1,780 s each on 8 vCPUs (AMD EPYC).", "r²SCAN+rVV10 relaxation, 10 runs (74 atoms): 312 to 1,090 s each on 8 vCPUs (AMD EPYC).", "r²SCAN+rVV10 forces at displaced structures, for vibrations, in the DFT code (74 atoms): 1,790 s on 8 vCPUs (AMD EPYC).", "run in the DFT code that needed more memory, 2 runs: 453 to 628 s each on 8 vCPUs (AMD EPYC).", "r²SCAN+rVV10 single point (74 atoms): 434 s on 16 vCPUs (AMD EPYC).", "r²SCAN+rVV10 single point (74 atoms): 593 s on 8 vCPUs (AMD EPYC).", "rev-vdW-DF2 relaxation, 2 runs (74 atoms): 230 to 332 s each on 8 vCPUs (AMD EPYC).", "rev-vdW-DF2 single point, 2 runs (74 atoms): 127 to 147 s each on 8 vCPUs (AMD EPYC).", "vdW-DF2 relaxation, 2 runs (74 atoms): 329 to 711 s each on 8 vCPUs (AMD EPYC).", "vdW-DF2 single point, 2 runs (74 atoms): 165 to 218 s each on 8 vCPUs (AMD EPYC)."]}